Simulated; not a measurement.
{"formula": "CaMgPt2Si2", "space_group": "P-3m1", "property": "surface energy and work function", "of": {"face": "(1 0 -1 1)", "termination": "half a plane of Mg, with Pt at 0.45 Å beneath it as cut"}, "method": {"name": "r²SCAN on a slab", "program": "dft", "known_error": "In our r²SCAN tests, work functions were 0.2 eV too low on average and up to 0.7 (37 faces of 16 crystals), and five elements' mean surface energies within 21% of measurement; compounds' are untested."}, "notes": ["The surface stress is rough: in our test on one face of a metal, it went from 0.8 to 1.9 N/m with the mesh and the thickness.", "The cut leaves half of one plane on each side, and a face that ends in a whole plane can have very different values.", "The cut breaks 12.0 Ca–Pt (3.26 Å), 9.0 Mg–Pt (2.79 Å), 9.0 Mg–Si (2.81 Å), 6.0 Ca–Si (3.22 Å), 6.0 Pt–Si (2.43 Å) and 3.0 Ca–Mg (3.54 Å) bonds per nm², for the two new faces together.", "The slab is bare and stoichiometric. A learned potential (PET-OMat) chose its cut and starting positions, from which r²SCAN relaxed it. A reconstruction may have been missed, and no other thickness was tried.", "The values leave out spin–orbit coupling."], "structure": {"cell": {"a": 4.205, "c": 7.078}, "sites": [["Ca", "1a", 0, 0, 0], ["Mg", "1b", 0, 0, 0.5], ["Pt", "2d", "1/3", "2/3", 0.3065], ["Si", "2d", "1/3", "2/3", 0.7008]], "relaxed_in": "r²SCAN", "starting_structure": "a calculated one from the Alexandria database", "slab": {"atoms": 60, "thickness_A": 16.2, "surface_cell": {"a": 8.23, "b": 8.41, "gamma": 104.8}}}, "values": {"surface_energy_J_per_m2": 1.24, "work_function_eV": 3.82, "tensile_surface_stress_averaged_over_directions_N_per_m": 0.9, "outer_atoms_move_out_from_slab_middle_A": {"Mg": -0.03}}, "ground_state": {"method": "r²SCAN", "program": "dft", "energy_above_hull_meV_per_atom": 26, "magnetic_order": "none"}, "notes_on_the_results": {"notes": ["Another cut of this face gives 1.21 J/m², as the mean of its two sides."]}, "run_times": {"this_property": ["The learned potential PET-OMat, first guess at the structure, which DFT may not use (6 atoms): 8 s on 4 vCPUs (AMD EPYC).", "The learned potential PET-OMat, screening and relaxations of candidate slabs, 3 runs (at most 112 atoms): from 50 s (1 face) to 2.8 min (12 faces) on 16 vCPUs (AMD EPYC), summing to 4.6 min.", "r²SCAN relaxation in a fixed cell, 7 runs (cell with vacuum): from 24 s (12 atoms, 81 k-points, 5 steps) to 3.1 min (30 atoms, 45 k-points, 7 steps) on 16 vCPUs (Intel Xeon), summing to 15 min.", "r²SCAN single point, 4 runs: from 23 s (6 atoms, 1,690 k-points) to 90 s (6 atoms, 1,911 k-points) on 4 vCPUs (Intel Xeon), summing to 4.1 min.", "r²SCAN single point, 10 runs: from 37 s (12 atoms, 1,040 k-points) to 2.6 min (60 atoms, 49 k-points, cell with vacuum) on 16 vCPUs (Intel Xeon), summing to 14 min.", "Together these used 9.2 vCPU-hours.", "These runs were for 7 cuts of its faces together."]}}